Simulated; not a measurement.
{"formula": "In(NO3)3", "space_group": "Cc", "property": "refractive index and optical absorption", "method": {"name": "r²SCAN by independent particles, moved to HSE06's gap, without excitons, local fields, phonons or spin–orbit coupling", "program": "dft", "known_error": "In our tests on 54 crystals with direct gaps over 1.2 eV, it missed the refractive index measured below the gap by 3% on average, while Abbe numbers were about a quarter too high, and absorption near the edge was often only half the measured."}, "notes": ["The nitrate ion also absorbs light near 4.1 eV, by an excitation within the ion, which a band gap leaves out (in water at 303 nm: Holliman et al., 2017, Sci. Rep. 7, 11105).", "The remaining notes are on the crystal's structure and ground state.", "The gap in r²SCAN is typically 20 to 30% too narrow, by our tests."], "caution": "The crystal's structure or ground state is in some doubt; see the notes after the results.", "structure": {"cell": {"a": 13.713, "b": 7.641, "c": 8.842, "beta": 122.23}, "sites": [["In", "4a", 0, 0.2292, 0], ["N", "4a", 0.0294, 0.4918, 0.7616], ["N", "4a", 0.2309, 0.162, 0.1845], ["N", "4a", 0.4321, 0.4388, 0.6996], ["O", "4a", 0.0424, 0.3321, 0.8116], ["O", "4a", 0.0559, 0.3864, 0.3635], ["O", "4a", 0.1615, 0.0593, 0.0649], ["O", "4a", 0.1908, 0.2958, 0.2156], ["O", "4a", 0.3361, 0.1312, 0.2678], ["O", "4a", 0.3648, 0.3312, 0.5858], ["O", "4a", 0.4074, 0.5103, 0.8023], ["O", "4a", 0.4879, 0.0118, 0.5952], ["O", "4a", 0.5246, 0.4723, 0.7075]], "relaxed_in": "r²SCAN", "starting_structure": "a calculated one from the Alexandria database"}, "values": {"refractive_index_at_long_wavelengths": 1.58, "electronic_permittivity": 2.49, "refractive_index_at_589_nm": 1.6, "refractive_index_at_589_nm_by_polarisation": {"at 15° from a": 1.57, "at 47° from c": 1.62, "along b": 1.62}, "birefringence_at_long_wavelengths": 0.043, "birefringence_at_589_nm": 0.047, "abbe_number": 36, "onset_of_direct_absorption_at_1_per_μm_eV": 5.45, "onset_above_band_gap_eV": 0.15, "onset_of_direct_absorption_at_10_per_μm_eV": 6.49, "direct_absorption_at_589_nm_per_μm": 0, "efficiency_of_an_ideal_solar_cell_0.5_μm_thick_by_direct_absorption_percent": 0.0}, "ground_state": {"method": "r²SCAN", "program": "dft", "energy_above_hull_meV_per_atom": 0, "magnetic_order": "none"}, "notes_on_the_results": {"notes": ["Every transition is moved up by 1.48 eV, which makes the least direct gap 5.30 eV, as in HSE06. That is also its band gap.", "The transition across r²SCAN's least direct gap, at Γ, is forbidden or nearly so: its Kane energy 2|p|²/m is under 0.01 eV. The first transition at that point whose mean Kane energy is 1 eV or more lies 1.62 eV higher.", "Some polarisation reaches 1 per μm at 5.34 eV, and at 5.56 eV all of them do, a spread of 0.21 eV. The first polarisation lies along b and the last along c, 90° apart. In between, the strongest absorption falls back to 0.99 per μm, at 5.41 eV.", "Up to 12 eV, the mean ε₂, smoothed, has peaks of 6.7 at 7.1 eV and 0.90 at 9.5 eV.", "The onsets share the error of HSE06's gap. In our tests on crystals other than halides to which it gave 4 to 6 eV, HSE06 missed 14 measured band gaps by 0.4 eV on average, nearly always too narrow, and 28 edges of absorption by as much, either way.", "The remaining notes are on the crystal's structure and ground state.", "The crystal's relaxation moved far from the starting structure."]}, "run_times": {"this_property": ["HSE06 single point with band energies (26 atoms, 16 k-points, bands at 4 k-points): 37 s on 16 vCPUs (AMD EPYC).", "r²SCAN single point with independent-particle optics, 2 runs (26 atoms, 48 k-points): 55 s (1 k-point for the optics, 47 empty bands) and 15 min (82 empty bands) on 4 vCPUs (AMD EPYC).", "Together these used 74 vCPU-minutes."]}}